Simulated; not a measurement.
{"property": "capture of carriers at a defect's level", "host": "α-Al₂O₃", "formula": "Al2O3", "space_group": "R-3c", "defect": "F on a site of O next to N on a site of O", "symbol": "F_O–N_O", "level": "(+1/0)", "method": "Every value is calculated by DFT, and not measured, in our plane-wave PAW DFT code. Each is under its method's name: the screened hybrid HSE06; DD-r²SCAN, which is r²SCAN with a share of 1/ε∞ = 0.322 of unscreened exact exchange; the middle-range hybrid HISS; or plain r²SCAN, whose gap is too narrow. The cell has 190 sites, on r²SCAN's lattice, with one mean-value k-point and smooth cutoffs centred on 510 eV (HSE06 and HISS) and 570 eV (DD-r²SCAN and r²SCAN). Each charge's start came from a search of many sites, shapes and spins in r²SCAN and HSE06, on an earlier build. HSE06 relaxed those starts. To find two states that a downhill path joins, one charge's structure is then given the other charge and relaxed. Each method relaxed both states at those spins, and followed each along the line through the minima, with closed shells kept unpolarised. Lower electronic states were searched for at both minima's structures, and not at the other points. The points take a looser SCF tolerance than the default, which moved a test's energy by under 0.2 meV. Where the carrier leaves its orbital on the defect, the difference of the two curves is extended as a straight line. Levels have Kumagai and Oba's correction (Phys. Rev. B 89, 195205), and count from that method's own band edges. The ions beyond the cell are added, as a second vibration that a point charge displaces, to the relaxation energies, Huang–Rhys factors, light, barriers and cross-sections. Cross-sections follow Alkauskas, Yan and Van de Walle (Phys. Rev. B 90, 075202), on each method's anharmonic curves. All take HSE06's electron–phonon coupling with the bands within 26 meV of the edge, uncorrected for the cell's charge, and a point charge's Sommerfeld factor at HSE06's harmonic mean mass. That analysis is by our own code. There is no spin–orbit coupling, dispersion term, vibrational entropy or narrowing of the gap by vibrations.", "lab_check": {"result": "This kind missed most of the marks that were set before it was compared with measurements. Only its levels passed. The figures are HSE06's, mostly for Si, Ge and GaN, and no gate oxide or silicon nitride was checked.", "levels": "Passed in HSE06 and DD-r²SCAN, and missed in the other two. 55 of 57 were found, and missed by 0.13 eV on average (10% of the gap), and by up to 0.67. DD-r²SCAN's missed by 0.13, HISS's by 0.18 and r²SCAN's by 0.28. Differences within a host missed by 0.14 eV, which is 90% of their mean size, though those over 0.2 eV had the right sign in 93% of pairs. The only three in oxides (Ga₂O₃ and ZnO) were all about 0.4 eV too shallow (34 to 71% of their depth). HSE06's gaps of GaN and AlN are 8% too narrow, and the other hybrids' 5 to 16% too wide. Oxides' gaps may be further off.", "relaxation_energies": "Missed. 20 were too large by 0.17 eV on average (53% of the measured mean), as an offset and not a factor, and the other hybrids' were larger still. In GaN about 0.07 eV of that comes from how the measured ones are defined. Changes within a host were good to 28%, and those over 0.1 eV had the right sign in 96% of pairs. Ten phonon energies were 37% too low, largely as they leave out the ions beyond the cell.", "light": "Missed. All 16 energies were too low, by 0.45 eV on average (17%; DD-r²SCAN's missed by 12% and HISS's by 11%) and by up to 1.3 in ZnO, though changes over 0.2 eV within a host all had the right sign. Ten widths in GaN were within 11% on average, but their order was unreliable.", "cross_sections": "Missed badly. 30 of 44 got a value. The 16 that release under three times their relaxation energy were off by a median factor of 10, and by up to 10⁵. The other 14 were off by a median factor of about 6,000, and by up to 10¹⁰ or more, nearly all too low, as were all 7 at attractive centres.", "barriers": "Missed. The cross-sections' own had a value for only 11, which missed by 0.02 eV on average, or as much as their size. Of the 16 classical barriers on the curves, 8 were under 0.1 eV, and the rest were 0.12 to 2.3 eV. So a high barrier or a small cross-section here doesn't show that the real capture is slow."}, "known_error": "A random sample, of 69 levels of 25 defects, was repeated in HSE06 in a cell about twice as large, at one k-point. In gaps over 2 eV the levels moved by 0.3% of the gap on average, the relaxation energies by 1.5% of their mean and the barriers by 5% of theirs. In narrower gaps those were 1.3%, 7% and 27%, the last mostly in a few cases. Cross-sections typically moved under twofold, but at worst by over 10⁵ (in Ge). By the later, fuller set of those repeats, about one in nine distances between the minima, and one in seven Huang–Rhys factors, moved by 10% or more. Searching 26 crossings in all coordinates changed their barriers by about 20% of their mean, and lowered 5 by over 0.1 eV. In a small cell, VASP's HSE06 repeated 172 sums of the two relaxation energies to 0.3% of their mean in the wider gaps, and to 0.5% in the narrower. In one more it ended in another electronic state, and was 55% higher. A barrier that rests on an extended curve is rough. Searching 61 defects again, with three times the random moves, found a lower state at 7 of their 183 stable charges (4%).", "definitions": "Q is the mass-weighted distance along the straight line from the higher charge's minimum (x = 0) to the lower's (x = 1). A charge's relaxation energy is its energy at the other's structure above its own minimum. Its phonon energy is from the cell's curvature along Q about that minimum, and its Huang–Rhys factor counts the phonons in its relaxation. A barrier on the curves is the least classical energy at which the two states meet, with the carrier at its band's edge. Tunnelling or a crossing off the line can make a real activation energy far lower, and a repulsive centre's field adds to it. Marcus's is (released − λ)²/4λ, for the mean relaxation energy λ, where the two are within twofold. A capture is inverted if it releases more than the final charge's relaxation energy. Light's energies are vertical ones, between the level and that band's edge. They're given where they lie in the gap and both charges keep the carrier on the defect, and don't show that it glows. A width is at half height, for a Gaussian. It takes one vibration along the line for all those in the cell, and so is narrower than they would give wherever soft and stiff ones both take part. A cross-section is for direct capture by many phonons alone, into one final structure, and is the coefficient over √(3kT/m), with the density-of-states mass. It leaves out capture through excited or hydrogen-like states, other vibrations, Auger capture and light, so a real one can be far larger. The carrier is taken to be in its band, though many oxides trap holes by themselves. A host's atom between the sites, with an empty site beside it, has sometimes just swung aside by about 1 Å, with its bonds whole. A small v is a vacancy.", "notes_with_values_in_HSE06_unless_they_name_another_method": ["Some of these results are doubtful; see the notes after them."], "band_gap_eV": {"HSE06": 8.11, "DD-r²SCAN": 10.15, "HISS": 9.45, "r²SCAN": 7.15}, "level_above_valence_band_eV": {"HSE06": 2.43, "DD-r²SCAN": 3.63, "HISS": 3.12, "r²SCAN": 1.72}, "distance_between_the_minima_u½Å": {"HSE06": 1.53, "DD-r²SCAN": 1.59, "HISS": 1.59, "r²SCAN": 1.49}, "longest_move_of_an_atom_Å": {"HSE06": 0.14, "DD-r²SCAN": 0.15, "HISS": 0.15, "r²SCAN": 0.14}, "part_of_each_relaxation_energy_from_ions_beyond_the_cell_eV": 0.39, "states": [{"charge": 1, "net_spin_μB": 1, "structure_in_HSE06": "One F lies on a 4-fold site of O, with 4 Al at 1.89 to 2.25 Å. One N lies on a 4-fold site of O, with 4 Al at 1.88 to 2.10 Å. Those two atoms are 2.66 Å apart.", "relaxation_energy_eV": {"HSE06": 1.51, "DD-r²SCAN": 1.64, "HISS": 1.64, "r²SCAN": 1.4}, "phonon_energy_meV": {"HSE06": 62, "DD-r²SCAN": 63, "HISS": 64, "r²SCAN": 62}, "Huang_Rhys_factor": {"HSE06": 21.0, "DD-r²SCAN": 23.0, "HISS": 23.0, "r²SCAN": 20.0}}, {"charge": 0, "net_spin_μB": 0, "structure_in_HSE06": "One F lies on a 4-fold site of O, with 4 Al at 1.87 to 2.26 Å. One N lies on a 4-fold site of O, with 4 Al at 1.81 to 1.92 Å. Those two atoms are 2.70 Å apart.", "relaxation_energy_eV": {"HSE06": 1.56, "DD-r²SCAN": 1.66, "HISS": 1.67, "r²SCAN": 1.51}, "phonon_energy_meV": {"HSE06": 66, "DD-r²SCAN": 67, "HISS": 67, "r²SCAN": 67}, "Huang_Rhys_factor": {"HSE06": 21.0, "DD-r²SCAN": 23.0, "HISS": 23.0, "r²SCAN": 20.0}}], "electron_capture": {"reaction": "F_O–N_O(+1) + e⁻ → F_O–N_O(0)", "centre": "attractive", "energy_released_eV": {"HSE06": 5.68, "DD-r²SCAN": 6.52, "HISS": 6.32, "r²SCAN": 5.43}, "barrier_on_the_curves_eV": {"HSE06": "over 2.5", "DD-r²SCAN": "over 2.5", "HISS": "over 2.5", "r²SCAN": "over 2.5"}, "Marcus's_barrier_eV": {"HSE06": "over 2.5", "DD-r²SCAN": "over 2.5", "HISS": "over 2.5", "r²SCAN": "over 2.5"}, "emitted_light_eV": {"HSE06": 4.12, "DD-r²SCAN": 4.86, "HISS": 4.65, "r²SCAN": 3.92}, "its_width_at_0_K_eV": {"HSE06": 0.8, "DD-r²SCAN": 0.82, "HISS": 0.83, "r²SCAN": 0.8}, "absorbed_light_that_frees_the_carrier_eV": {"HSE06": 7.19, "DD-r²SCAN": 8.16, "HISS": 7.97, "r²SCAN": 6.83}, "doubts_on_the_cross_section": "In HSE06 the capture releases over three times its relaxation energy, where one vibration gives far too little, and other routes usually take over. An attractive centre often captures much faster through its hydrogen-like states.", "direct_multiphonon_cross_section_at_300_K_cm²": {"HSE06": "under 1e-24", "DD-r²SCAN": "under 1e-24", "HISS": "under 1e-24", "r²SCAN": "under 1e-24"}, "in_HSE06": {"coupling_eV_per_u½Å": 0.0067, "coupling_taken_at": "F_O–N_O(0)", "Sommerfeld_factor_at_300_K": 10.0}}, "hole_capture": {"reaction": "F_O–N_O(0) + h⁺ → F_O–N_O(+1)", "centre": "neutral", "energy_released_eV": {"HSE06": 2.43, "DD-r²SCAN": 3.63, "HISS": 3.12, "r²SCAN": 1.72}, "barrier_rests_on_an_extended_curve_in": "r²SCAN", "barrier_on_the_curves_eV": {"r²SCAN": 0.02}, "Marcus's_barrier_eV": {"HSE06": 0.13, "DD-r²SCAN": 0.59, "HISS": 0.32, "r²SCAN": 0.01}, "emitted_light_eV": {"HSE06": 0.93, "DD-r²SCAN": 1.99, "HISS": 1.48, "r²SCAN": 0.32}, "its_width_at_0_K_eV": {"DD-r²SCAN": 0.82, "HISS": 0.82}, "absorbed_light_that_frees_the_carrier_eV": {"HSE06": 4.0, "DD-r²SCAN": 5.29, "HISS": 4.79, "r²SCAN": 3.24}, "doubts_on_the_cross_section": "With the coupling at F_O–N_O(0) instead, HSE06 gives 1.6e-17 cm².", "direct_multiphonon_cross_section_at_300_K_cm²": {"HSE06": 5.2e-16, "DD-r²SCAN": 1.8e-19, "HISS": 1.8e-17, "r²SCAN": 6.3e-15}, "its_range_among_the_hybrids_in_decades": 3.5, "in_HSE06": {"coupling_eV_per_u½Å": 0.042, "coupling_taken_at": "F_O–N_O(+1)", "Sommerfeld_factor_at_300_K": 1.0, "coefficient_at_300_K_cm³_per_s": 4.1e-09, "cross_section_cm²": {"150 K": 5.9e-16, "450 K": 6e-16}, "its_activation_energy_near_300_K_eV": 0.0}}, "agreement_between_methods": {"the_level_lies": {"in the gap's lower half": "HSE06, DD-r²SCAN, HISS and r²SCAN"}, "the_lower_barrier_on_the_curves_is": {"the hole's": "HSE06, DD-r²SCAN, HISS and r²SCAN"}, "the_electron's_capture_is": {"inverted": "HSE06, DD-r²SCAN, HISS and r²SCAN"}, "the_hole's_capture_is": {"inverted": "HSE06, DD-r²SCAN, HISS and r²SCAN"}, "range_of_λ_among_the_hybrids_as_percent_of_its_mean": 8}, "atoms_in_HSE06": {"orbital_that_takes_the_carrier": "By Löwdin's projections at x = 0.5 and one k-point, which can make like atoms differ, it has 72% on N1 (mostly p), and 1% on the half of the atoms that is furthest from the defect.", "bonds_and_near_distances_that_change_most_Å_from_+1_to_0": ["Al5–N1 2.102 → 1.917", "Al1–O1 1.916 → 2.032", "Al7–O2 2.028 → 1.927", "Al4–N1 1.972 → 1.878", "Al3–O3 1.932 → 2.024", "Al3–N1 1.929 → 1.840"], "columns": "atom | place at x = 0, in Å from the defect's middle | move to x = 1, in Å | moments at x = 0 and 1, in μB | Bader charges likewise", "nearest_atoms": ["F1 | -0.78 0.04 1.08 | 0.00 0.01 0.02 | 0.00 0.00 | -0.95 -0.95", "N1 | 0.78 -0.04 -1.08 | -0.03 -0.07 -0.05 | 0.70 0.00 | -1.72 -2.41", "Al1 | 0.10 1.55 -0.34 | 0.02 -0.10 -0.10 | 0.03 0.00 | 2.57 2.56", "Al2 | -2.45 0.01 1.96 | 0.01 0.00 0.00 | 0.00 0.00 | 2.59 2.59", "Al3 | 2.46 0.05 -2.02 | -0.06 -0.03 0.09 | 0.03 0.00 | 2.58 2.57", "Al4 | 0.05 -1.45 0.09 | 0.07 0.04 -0.03 | 0.03 0.00 | 2.58 2.58", "Al5 | 0.08 -1.40 -2.51 | 0.00 0.11 0.04 | 0.04 0.00 | 2.58 2.57", "Al6 | 0.08 1.49 2.44 | 0.00 0.00 -0.04 | 0.00 0.00 | 2.59 2.59", "O1 | -0.68 2.62 1.04 | 0.01 -0.01 -0.02 | 0.00 0.00 | -1.72 -1.72", "O2 | -0.83 0.03 -3.26 | -0.07 0.01 -0.08 | 0.04 0.00 | -1.71 -1.73", "O3 | 3.89 0.03 -3.32 | 0.00 0.00 0.01 | 0.00 0.00 | -1.73 -1.72", "Al7 | -2.33 0.03 -4.63 | 0.00 0.01 0.00 | 0.00 0.00 | 2.59 2.59"]}, "curves_in_HSE06": {"columns": "x | Q in u½Å | the cell's energy in eV above its own minimum, of F_O–N_O(+1) | of F_O–N_O(0). Brackets mark a point that the curve leaves out, as one charge's electrons are changing their state there or before it, and a dash one that wasn't obtained.", "points": ["-1.55 | -2.38 | 2.600 | 7.091", "-1.13 | -1.74 | 1.399 | 5.057", "-0.74 | -1.14 | 0.599 | 3.420", "-0.36 | -0.55 | 0.139 | 2.112", "0.00 | 0.00 | 0.000 | 1.168", "0.25 | 0.38 | 0.069 | 0.666", "0.50 | 0.77 | 0.277 | 0.300", "0.75 | 1.15 | 0.624 | 0.076", "1.00 | 1.53 | 1.110 | 0.000", "1.34 | 2.06 | 1.985 | 0.146", "1.69 | 2.59 | (3.019) | 0.609", "2.03 | 3.12 | – | 1.411", "2.38 | 3.66 | – | 2.615"]}, "host_crystal": {"primitive_cell_Å": ["-4.7596 0.0000 0.0000", "2.3798 -4.1219 0.0000", "-2.3798 1.3740 4.3321"], "supercell_matrix": [[-2, -3, -1], [0, 2, -1], [3, 0, -1]], "nearest_image_Å": 12.7, "means_over_directions_in_r²SCAN": {"optical_permittivity": 3.1, "static_permittivity": 10.1, "mean_longitudinal_optical_phonon_meV": 108}, "masses_of_one_band_and_valley_in_HSE06": {"electron": {"density_of_states": 0.38, "harmonic_mean": 0.38}, "hole": {"density_of_states": 2.1, "harmonic_mean": 0.9}}}, "notes_on_the_results": {"notes_with_values_in_HSE06_unless_they_name_another_method": ["This F_O–N_O(0) lies 0.07 eV above the lowest that was found at that charge, and so is metastable. The level between the two charges' lowest states is at 2.36 eV from the valence band's edge."]}, "run_times": ["HSE06 relaxation and search for lower electronic states in our DFT code, 4 runs (190 atoms): 18 to 31 s each on one H100.", "HSE06 in our DFT code: both charges' relaxations, the points of both curves, and the searches for lower electronic states (190 atoms): 139 s on one H100.", "HSE06 relaxation of the perfect supercell, and band edges in the primitive cell, in our DFT code (190 atoms): 22 s on one H200.", "HSE06 electron–phonon couplings with the band edges in our DFT code (190 atoms): 107 s on one H100.", "DD-r²SCAN in our DFT code: both charges' relaxations, the points of both curves, and the searches for lower electronic states (190 atoms): 236 s on one H100.", "DD-r²SCAN relaxation of the perfect supercell, and band edges in the primitive cell, in our DFT code (190 atoms): 15 s on one H100.", "HISS in our DFT code: both charges' relaxations, the points of both curves, and the searches for lower electronic states (190 atoms): 326 s on one H100.", "HISS relaxation of the perfect supercell, and band edges in the primitive cell, in our DFT code (190 atoms): 28 s on one H200.", "r²SCAN in our DFT code: both charges' relaxations, the points of both curves, and the searches for lower electronic states (190 atoms): 488 s on 32 vCPUs (Intel Xeon 6975P-C).", "r²SCAN relaxation of the perfect supercell, and band edges in the primitive cell, in our DFT code (190 atoms): 20 s on 32 vCPUs (Intel Xeon)."]}